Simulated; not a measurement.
{"formula": "Bi3Zn2Ta3O14", "space_group": "R-3m", "property": "elastic stiffness", "method": {"name": "r²SCAN, from the stresses under strains of about 1% with the atoms relaxed, at 0 K", "program": "dft", "known_error": "In our tests of r²SCAN on semiconductors and insulators without moments, the bulk modulus was typically 6% from the measured one (167 crystals), and the shear modulus 4%, mostly too high (57)."}, "notes": ["The constants are the independent ones, in Voigt's notation, with x along a and y in the plane of a and b.", "The first three moduli are a polycrystal's, as Hill's means of Reuss's and Voigt's bounds, and they give the sound speeds and the Debye temperature. The hydrostatic bulk modulus is a single crystal's, in the limit of zero pressure. The minimum conductivity is Cahill's estimate of what vibrations alone would carry in the same solid fully disordered, at high temperature, and isn't the crystal's.", "An elastically stable crystal can still have unstable vibrations.", "The values leave out spin–orbit coupling.", "The remaining notes are on the crystal's structure and ground state.", "With spin–orbit coupling a gap in r²SCAN is usually too narrow, so it needn't be nearer the real one than the gap without."], "values": {"bulk_modulus_GPa": 171, "shear_modulus_GPa": 80.1, "young_modulus_GPa": 208, "poisson_ratio": 0.3, "elastically_stable": true, "elastic_constants_GPa": {"C11": 298, "C12": 117, "C13": 118, "C33": 241, "C44": 76.0, "C14": -6.2}, "density_g_per_cm3": 8.96, "hydrostatic_bulk_modulus_GPa": 170, "bulk_modulus_bounds_GPa": [170, 172], "shear_modulus_bounds_GPa": [79.4, 80.8], "universal_anisotropy_index": 0.1, "bulk_over_shear_modulus": 2.13, "young_moduli_along_x_y_z_GPa": [225, 225, 174], "linear_compressibilities_along_x_y_z_per_TPa": [1.7, 1.7, 2.48], "longitudinal_sound_speed_km_per_s": 5.57, "transverse_sound_speed_km_per_s": 2.99, "mean_sound_speed_km_per_s": 3.34, "debye_temperature_K": 425, "minimum_lattice_thermal_conductivity_W_per_m_K": 1.2}, "structure": {"cell": {"a": 7.488, "c": 17.458}, "sites": [["Bi", "9d", 0.5, 0, 0.5], ["Zn", "3a", 0, 0, 0], ["Zn", "3b", 0, 0, 0.5], ["Ta", "9e", 0.5, 0, 0], ["O", "6c", 0, 0, 0.1066], ["O", "18h", 0.1275, 0.8725, 0.6837], ["O", "18h", 0.1476, 0.8524, 0.4451]], "relaxed_in": "r²SCAN", "starting_structure": "a calculated one from the Materials Project"}, "ground_state": {"method": "r²SCAN", "program": "dft", "energy_above_hull_meV_per_atom": 64, "magnetic_order": "none"}, "notes_on_the_results": {"notes": ["The remaining notes are on the crystal's structure and ground state.", "Without spin–orbit coupling, a wide gap in r²SCAN of an oxide of Bi is typically within about 10% of the measured edge of absorption."]}, "run_times": {"this_property": ["r²SCAN relaxation in a fixed cell for the elastic constants, 5 runs (22 atoms, 4×4×4 k-mesh): from 6 s (2 steps) to 19 s (4 steps) on 16 vCPUs, summing to 71 s."]}}